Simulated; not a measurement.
{"step": "CH3C(CH2)NH2* → CH3C(CH2)NH* + H*", "face": "NiSi₂(111)", "about": "Part of a network of reactions for the thermal atomic layer deposition of NiSi2 on itself. The slab was cut from the crystal at rev-vdW-DF2's lattice (a = 5.437 Å), and is 10.9 Å thick, with its lowest 50% of atoms held and Si outermost. In rev-vdW-DF2 it had the lowest surface energy of 18 endings of 9 low-index faces that aren't polar, each in its smallest cell, at chemical potentials midway between those of the film's equilibria with its two neighbouring solids. In rev-vdW-DF2's tests of this slab with Cl, CO and an adatom, a finer k-mesh than the energies' moved an energy of adsorption by up to 0.02 eV (2.5%), a wider cell (where the site was the same) by 0.009 eV (1.1%), and more held layers by 0.01 eV (1.2%), where the percentages are of those energies' mean size.", "method": "Plane-wave PAW DFT in our DFT code. rev-vdW-DF2 made the structures and vibrations, from starts that learned potentials proposed, and r²SCAN+rVV10, optB88-vdW and RPBE are single points on those structures. optB88-vdW is close kin to rev-vdW-DF2, so their agreement shows little, and RPBE has no dispersion, so it binds large fragments too weakly. A star marks what is adsorbed. Each fragment is alone in its cell on a clean face, where a film that grows is crowded and rough. Energies are electronic, with no zero-point energy unless they say so. The slab is Ni36Si72, with its lowest 54 atoms held, in a cell of 1.15 nm² by 27.5 Å, with a dipole correction. Its k-mesh is 2×2 shifted for structures and 3×3 shifted for energies, which are extrapolated from a Gaussian smearing of 0.2 eV. Each energy had a search for lower electronic states. rev-vdW-DF2's also tested for a magnet, and the other methods have spin only where it found one. Wavenumbers are with the slab held still, so by the reduced mass the stretch of a bond to one of its atoms is too low, by up to about half where that atom is much the lighter. Reactants and products are each at their lowest found, and apart, from runs that aren't among those timed here. Free molecules and solids were relaxed in rev-vdW-DF2 too, in cells and meshes of their own, and each method has one cutoff for them and the slab. Atoms count as bonded within 1.22 times the sum of their covalent radii plus 0.1 Å, and hollows of different stacking aren't told apart.", "search": "The learned potential PET-MAD began 18 scans and 40 guesses with the bonds half made, and refined the lowest, which it also tried at 24 other places. Another learned potential climbed from 32 copies of the lowest tops. DFT tried 3 of the lowest paths, and a lower one may exist. Moves between sites and conformers are taken to be faster than the step. One calculator jumped between all these structures, which is the likely cause of any warning on its trajectory's energy.", "known_errors": ["Against 15 barriers of small molecules on Ru, Rh, Ir and NiAl, derived from measurements (three are those of functionals that match molecular beams, one of them RPBE), the mean absolute error was 0.41 eV (46% of the mean size) in rev-vdW-DF2, 0.50 (55%) in r²SCAN+rVV10, 0.35 (39%) in optB88-vdW and 0.16 (18%) in RPBE. On average rev-vdW-DF2 put the 7 from the gas 0.56 eV (77%) too low, the 5 splittings on the surface 0.29 eV (31%) too low and the 3 recombinations 0.28 eV (22%) too high. In rev-vdW-DF2, 29 differences between them of over 0.2 eV (0.87 on average) were 58% off, and 86% had the right sign. So rev-vdW-DF2 missed our pass mark (0.2 eV and 25%, with differences under 50% off and 85% right in sign). RPBE met it. Trends between faces are barely tested. No measured case had a halogen, a precursor or a large ligand, or was on Mo or a silicide.", "A random 162 steps were searched again on PET-MAD alone, about three times as hard and from another seed. In rev-vdW-DF2 its top was over 0.1 eV lower (about 14% of a typical barrier) in 24, and that much higher in 11. Only 10 of the lower ones were converged saddles that lead to the products, and those were at most 0.5 eV lower.", "As a test of the program alone, VASP made r²SCAN+rVV10 single points on the same structures for 1099 steps of smaller fragments without spin. Its barriers differed from our DFT code's by a mean 0.004 eV (0.6% of their mean size), and by at most 0.03."], "outcome": "The top is a saddle that was converged on DFT's forces, with a negative curvature along its mode. DFT relaxations from its two sides gave the structures before and after it. Those could stop at 0.05 eV/Å, so either may be a shelf and no true minimum.", "top_above_the_reactants_eV": {"rev-vdW-DF2": 0.62, "r²SCAN+rVV10": 0.61, "optB88-vdW": 0.59, "RPBE": 0.62, "range": "0.03 eV, 5% of their mean size (0.03 eV without RPBE)"}, "top_above_the_free_molecule_eV": {"rev-vdW-DF2": -0.52, "r²SCAN+rVV10": -0.72, "optB88-vdW": -0.56, "RPBE": 0.27, "range": "0.99 eV, 191% of their mean size (0.20 eV without RPBE)", "signs": "differ, but only by RPBE's"}, "reaction_energy_eV": {"rev-vdW-DF2": -0.32, "r²SCAN+rVV10": -0.39, "optB88-vdW": -0.38, "RPBE": -0.25, "range": "0.14 eV, 42% of their mean size (0.07 eV without RPBE)", "signs": "agree"}, "rates": {"about": "By transition-state theory, at kT/h over the highest in free energy of the top and the two sides, with no tunnelling, diffusion or count of equivalent paths. Where two fragments meet, a constant is per site, and is to be multiplied by both coverages. The adsorbate's atoms vibrate harmonically on a rigid slab, with imaginary modes and those under 50 cm⁻¹ raised to that, which understates the entropy of what is loosely bound.", "°C": [200, 300, 400], "forward": {"rev-vdW-DF2_zero_point_change_to_the_top_eV": -0.18, "rev-vdW-DF2_prefactor_over_the_top_at_300_°C_per_s": "1.6e+12", "log10_rate_constant_per_s": {"rev-vdW-DF2": [7.5, 8.3, 8.9], "r²SCAN+rVV10": [7.6, 8.4, 9.0], "optB88-vdW": [7.8, 8.6, 9.2], "RPBE": [7.5, 8.4, 9.0], "range": [0.3, 0.3, 0.3], "range_without_RPBE": [0.3, 0.3, 0.3]}}, "backward": {"rev-vdW-DF2_zero_point_change_to_the_top_eV": -0.06, "rev-vdW-DF2_prefactor_over_the_top_at_300_°C_per_s": "1.1e+13", "log10_rate_constant_per_s": {"rev-vdW-DF2": [3.6, 5.3, 6.5], "r²SCAN+rVV10": [3.0, 4.8, 6.0], "optB88-vdW": [3.3, 5.1, 6.3], "RPBE": [4.4, 5.9, 7.0], "range": [1.4, 1.1, 1.0], "range_without_RPBE": [0.6, 0.5, 0.5]}}, "from_the_gas": {"about": "Of an ideal gas that is trapped at every collision, and then either leaves or takes this step, on 15 sites a nm².", "collisions_per_site_and_s_at_10_Pa": [11000.0, 9700.0, 9000.0], "log10_chance_per_collision": {"rev-vdW-DF2": [0.0, -0.1, -0.3], "r²SCAN+rVV10": [0.0, 0.0, 0.0], "optB88-vdW": [0.0, 0.0, -0.2], "RPBE": [-6.6, -6.2, -5.9], "range": [6.6, 6.2, 5.9], "range_without_RPBE": [0.0, 0.1, 0.3]}}}, "in_rev-vdW-DF2": {"apart": {"CH3C(CH2)NH2*": "C to 1 Si", "CH3C(CH2)NH*": "C to 1 Si; N to 1 Si", "H*": "H to 1 Si"}, "along_the_path": {"before": {"eV_against_the_top_on_the_structures_mesh": -0.64, "parting_N9–H11_Å": 1.03, "bonded": "C to 1 Si"}, "top": {"eV_against_the_top_on_the_structures_mesh": 0.0, "parting_N9–H11_Å": 1.49, "bonded": "C to 1 Si; H to 1 Si"}, "after": {"eV_against_the_top_on_the_structures_mesh": -0.26, "parting_N9–H11_Å": 2.53, "bonded": "C to 1 Si; H to 1 Si"}}, "at_the_top": {"bonds_to_the_slab_Å": {"C1–Si(s)": [1.96], "H11–Si(s)": [1.68]}, "own_bonds_Å": {"C1–C4": 1.48, "C4–C5": 1.5, "C4–N9": 1.3}, "bader_charge_e": -0.61, "bader_charges_e": {"C1": -0.58, "C4": 0.63, "C5": 0.0, "N9": -1.07}, "work_function_eV": {"clean": 4.74, "with_it": 4.04}, "largest_move_of_a_slab_atom_Å": 0.11, "wavenumbers_cm-1": "909i 63 84 124 137 174 290 368 418 512 596 726 768 830 886 959 995 1007 1075 1087 1161 1335 1353 1397 1413 1424 1574 2911 2947 2973 3013 3025 3351", "structure_Å": "C1 0.00 0.00 1.96; H2 -0.39 0.97 2.31; H3 -0.76 -0.79 2.11; C4 1.28 -0.33 2.63; C5 2.06 0.81 3.20; H6 3.06 0.51 3.53; H7 1.51 1.25 4.05; H8 2.16 1.61 2.44; N9 1.68 -1.57 2.71; H10 2.61 -1.65 3.15; H11 1.71 -2.52 1.57; Si(s) 0.12 0.17 0.02; Si(s) 2.02 -3.12 0.03"}}, "notes": ["No barrier was sought between the gas and its adsorbed state."], "run_times": ["a search for a fragment's poses with the learned potential PET-MAD (119 atoms): 676 s on 16 vCPUs (AMD EPYC).", "a search for a step's saddles with the learned potential PET-MAD (119 atoms): 1,106 s on 16 vCPUs (Intel Xeon).", "rev-vdW-DF2 search for a saddle and its ends in our DFT code, with the learned potential PET-MAD choosing the steps (119 atoms): 852 s on 16 vCPUs (AMD EPYC).", "rev-vdW-DF2 relaxation of a slab in our DFT code (108 atoms): 33 s on 16 vCPUs (AMD EPYC).", "rev-vdW-DF2 single point on a slab in our DFT code, with a search for lower electronic states, 3 runs (108 to 119 atoms): 26 to 352 s each on 16 vCPUs (AMD EPYC).", "r²SCAN+rVV10 single point on a slab in our DFT code, with a search for lower electronic states, 2 runs (108 to 119 atoms): 128 to 395 s each on 16 vCPUs (AMD EPYC).", "optB88-vdW single point on a slab in our DFT code, with a search for lower electronic states, 2 runs (108 to 119 atoms): 47 to 66 s each on 16 vCPUs (AMD EPYC).", "RPBE single point on a slab in our DFT code, with a search for lower electronic states, 2 runs (108 to 119 atoms): 43 to 45 s each on 16 vCPUs (AMD EPYC).", "searches for saddles and their ends with a learned potential, and not DFT (119 atoms): 7 s on one shared H100.", "rev-vdW-DF2 force constants of an adsorbate by finite differences in our DFT code, 2 runs (119 atoms): 741 to 1,096 s each on 16 vCPUs (AMD EPYC, Intel Xeon)."]}